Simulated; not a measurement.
{"material": "amorphous Mg₀.₈Sc₀.₂O₀.₉₄N₀.₁ on InAs", "family": "amorphous insulators on silicon, germanium and other cubic channels", "design": {"channel": "InAs", "host": "Mg", "guest": "Sc", "share": 0.2, "nitrogen": 0.1}, "what": "one periodic stack of amorphous Mg₀.₈Sc₀.₂O₀.₉₄N₀.₁ and InAs(001), with two interfaces", "formula": "In48Mg76Sc19As40N11O100", "method": "A stack is periodic, with two abrupt interfaces on InAs(001), and has no native oxide, interlayer, hydrogen or fixed charge. Both of the channel's faces end in In. The insulator has just enough extra anions to take the electrons of the faces' cut bonds. The insulator was melted and quenched between the faces by the learned potential PET-MAD, with every mass set to 25 u, under restraints that keep the channel whole, its back bonds free of anions, the anions apart and the film unpolarised. Then r²SCAN relaxed it for up to about eight steps at one k-point, with the channel's inner planes held, and lined up the two sides by the potentials at their atoms. The insulator's edges are medians over 6 cells of the glass alone, which PET-MAD quenched and r²SCAN relaxed. They are from PBE0 with 1/ε∞ of exact exchange, in one snapshot of PET-MAD's zero-point and 300 K vibrations. The channel's edges are HSE06's at r²SCAN's lattice, with the valence edge raised as spin–orbit coupling raises r²SCAN's. The code is our DFT code, but for the channel's lattice and spin–orbit shift and the glass's ε∞, which are VASP's.", "check_against_measurements": {"summary": "This method failed its check, against internal photoemission from one group on 12 channels and photoemission from seven groups on silicon. Between channels, a change in the insulator's conduction edge over the channel's valence edge was 0.68 eV off (root mean square), where 0.5 was allowed and predicting no change gives 0.70. A change of insulator was 0.69 eV off for electrons, against 0.64, and 0.87 for holes, against 0.92. Without silica, both were about twice as far off as predicting no change. Against internal photoemission, the conduction edges of insulators other than silica lay 0.5 eV too low on silicon, on average, and 0.5 eV too high on germanium. Barriers for holes were 0.7 eV too high on average, and Al₂O₃'s and HfO₂'s on silicon 0.9 to 2.3 eV too high. Nine of the alloy channels weren't compared, SiGe among them. The channel's gap, which the barrier for electrons subtracts, is unchecked, as are the density, the permittivity and the bonds.", "properties": {}}, "caveats": ["The potential feels no long-range field, and it sets where the ions near the interface end up, and so the interface's dipole. Melting eight pairs again in r²SCAN moved their mean barriers by up to 0.7 eV, and the standard errors leave that out.", "A stack has a gap if r²SCAN gives it over 0.3 eV at its one k-point. The others are averaged in, and the mean is unsound if they are the majority.", "By our own rule, a cell is partly crystallised if its cations' strongest Bragg peak is over half a perfect crystal's. Glassy ones have 0.15 to 0.4 of it, and some lie between.", "The hybrid's gaps of these glasses can miss those of real films by about 2 eV either way. Silica's is 9.9 eV against a measured 8.9 (Afanas'ev and Stesmans, 2000)."], "this_stack": {"electron_barrier_ev": 3.062, "hole_barrier_ev": 1.407, "r2scan_gap_at_one_k_point_ev": 0.783}, "mean_of_all_stacks": {"electron_barrier_ev": 2.784, "hole_barrier_ev": 1.686, "percent_with_a_gap": 90.0}, "partly_crystallised": false, "strongest_bragg_peak_of_the_cations": 0.156, "mean_atom_of_the_channel_faces": {"bonds_to_insulator_anions": 2.0, "bonds_to_insulator_cations": 0.5, "bonds_along_the_face": 0.0, "share_with_under_four_bonds": 0.062}, "largest_force_left_ev_angstrom": 0.079, "quench_ps": 13.8, "structure_from_learned_potential": {"lattice_angstrom": [[12.219, 0.0, 0.0], [0.0, 12.219, 0.0], [0.0, 0.0, 34.582]], "sites_fractional": [["In", 0.9846, 0.0038, 0.432], ["In", 0.2907, 0.2942, 0.4474], ["In", 0.0353, 0.5013, 0.4436], ["In", 0.271, 0.8055, 0.4415], ["In", 0.5035, 0.0023, 0.4352], ["In", 0.7177, 0.203, 0.4446], ["In", 0.4951, 0.4964, 0.4392], ["In", 0.8026, 0.791, 0.4433], ["As", 0.1431, 0.3743, 0.3967], ["As", 0.3784, 0.1417, 0.3988], ["As", 0.1253, 0.8823, 0.3941], ["As", 0.3762, 0.6432, 0.4014], ["As", 0.6254, 0.3668, 0.3998], ["As", 0.8652, 0.1383, 0.3936], ["As", 0.6351, 0.8685, 0.3982], ["As", 0.8863, 0.6226, 0.4037], ["In", 0.0062, 0.2582, 0.3526], ["In", 0.2561, 0.0097, 0.3529], ["In", 0.9997, 0.745, 0.3534], ["In", 0.2575, 0.5092, 0.3533], ["In", 0.5035, 0.2546, 0.3516], ["In", 0.748, 0.9994, 0.352], ["In", 0.5048, 0.7534, 0.353], ["In", 0.7537, 0.5016, 0.3561], ["As", 0.125, 0.125, 0.3092], ["As", 0.375, 0.375, 0.3092], ["As", 0.125, 0.625, 0.3092], ["As", 0.375, 0.875, 0.3092], ["As", 0.625, 0.125, 0.3092], ["As", 0.875, 0.375, 0.3092], ["As", 0.625, 0.625, 0.3092], ["As", 0.875, 0.875, 0.3092], ["In", 0.0, 0.0, 0.265], ["In", 0.25, 0.25, 0.265], ["In", 0.0, 0.5, 0.265], ["In", 0.25, 0.75, 0.265], ["In", 0.5, 0.0, 0.265], ["In", 0.75, 0.25, 0.265], ["In", 0.5, 0.5, 0.265], ["In", 0.75, 0.75, 0.265], ["As", 0.125, 0.375, 0.2208], ["As", 0.375, 0.125, 0.2208], ["As", 0.125, 0.875, 0.2208], ["As", 0.375, 0.625, 0.2208], ["As", 0.625, 0.375, 0.2208], ["As", 0.875, 0.125, 0.2208], ["As", 0.625, 0.875, 0.2208], ["As", 0.875, 0.625, 0.2208], ["In", 0.0, 0.25, 0.1767], ["In", 0.25, 0.0, 0.1767], ["In", 0.0, 0.75, 0.1767], ["In", 0.25, 0.5, 0.1767], ["In", 0.5, 0.25, 0.1767], ["In", 0.75, 0.0, 0.1767], ["In", 0.5, 0.75, 0.1767], ["In", 0.75, 0.5, 0.1767], ["As", 0.125, 0.125, 0.1325], ["As", 0.375, 0.375, 0.1325], ["As", 0.125, 0.625, 0.1325], ["As", 0.375, 0.875, 0.1325], ["As", 0.625, 0.125, 0.1325], ["As", 0.875, 0.375, 0.1325], ["As", 0.625, 0.625, 0.1325], ["As", 0.875, 0.875, 0.1325], ["In", 0.9977, 0.0033, 0.0891], ["In", 0.2483, 0.255, 0.091], ["In", 0.0, 0.5007, 0.0911], ["In", 0.256, 0.7522, 0.0867], ["In", 0.5028, 0.9958, 0.0859], ["In", 0.7502, 0.2486, 0.0863], ["In", 0.502, 0.4986, 0.0851], ["In", 0.7448, 0.7535, 0.0882], ["As", 0.1313, 0.3858, 0.0481], ["As", 0.3809, 0.1408, 0.0483], ["As", 0.1326, 0.8925, 0.045], ["As", 0.3873, 0.6336, 0.0384], ["As", 0.6381, 0.3747, 0.0362], ["As", 0.8855, 0.1285, 0.0403], ["As", 0.635, 0.8684, 0.0356], ["As", 0.8814, 0.6315, 0.0472], ["In", 0.0162, 0.2663, 0.9994], ["In", 0.2306, 0.0533, 0.0045], ["In", 0.0218, 0.7494, 0.006], ["In", 0.2195, 0.5398, 0.0032], ["In", 0.5078, 0.2351, 0.9958], ["In", 0.7992, 0.9709, 0.9965], ["In", 0.5526, 0.7051, 0.9876], ["In", 0.8214, 0.4665, 0.0044], ["Mg", 0.8765, 0.893, 0.6904], ["Mg", 0.6819, 0.0842, 0.7996], ["Mg", 0.996, 0.968, 0.5153], ["Mg", 0.8274, 0.6949, 0.6163], ["Mg", 0.068, 0.4876, 0.9409], ["N", 0.9166, 0.5788, 0.7366], ["Mg", 0.8448, 0.1947, 0.6701], ["N", 0.5469, 0.4382, 0.6705], ["O", 0.0819, 0.0732, 0.4746], ["O", 0.6194, 0.0807, 0.472], ["Mg", 0.9454, 0.028, 0.7477], ["O", 0.6257, 0.6563, 0.8742], ["Mg", 0.1346, 0.5662, 0.7705], ["O", 0.092, 0.9987, 0.9042], ["O", 0.6521, 0.6808, 0.6841], ["Mg", 0.589, 0.1434, 0.6398], ["O", 0.3109, 0.9881, 0.6439], ["Mg", 0.6619, 0.8298, 0.6558], ["O", 0.9829, 0.2178, 0.5375], ["O", 0.5908, 0.0173, 0.8941], ["Mg", 0.9718, 0.4474, 0.699], ["Mg", 0.1667, 0.3662, 0.6773], ["Mg", 0.7394, 0.9919, 0.8712], ["O", 0.9344, 0.0509, 0.6888], ["Mg", 0.0677, 0.32, 0.7801], ["O", 0.5064, 0.8063, 0.9373], ["Mg", 0.0043, 0.406, 0.8501], ["O", 0.6968, 0.1572, 0.5966], ["Mg", 0.0484, 0.6686, 0.6906], ["Mg", 0.5728, 0.379, 0.7767], ["Mg", 0.3931, 0.4572, 0.9362], ["Mg", 0.7598, 0.5017, 0.5732], ["Mg", 0.3258, 0.167, 0.6375], ["Mg", 0.4207, 0.4016, 0.625], ["Sc", 0.6057, 0.0309, 0.7049], ["Sc", 0.8607, 0.1754, 0.5753], ["N", 0.3014, 0.83, 0.5812], ["Sc", 0.5794, 0.7766, 0.8248], ["Sc", 0.4854, 0.5216, 0.8513], ["Mg", 0.3551, 0.0168, 0.6998], ["O", 0.3756, 0.5662, 0.6154], ["Sc", 0.1027, 0.1716, 0.8892], ["Mg", 0.1321, 0.7049, 0.9198], ["Mg", 0.0621, 0.9572, 0.8449], ["O", 0.9894, 0.7619, 0.9028], ["Mg", 0.2808, 0.5866, 0.4903], ["Mg", 0.2626, 0.506, 0.5755], ["Mg", 0.8562, 0.4588, 0.7727], ["O", 0.8316, 0.1173, 0.7752], ["O", 0.7135, 0.6705, 0.9526], ["O", 0.1003, 0.0642, 0.7549], ["Mg", 0.2665, 0.7071, 0.7203], ["O", 0.3468, 0.0481, 0.7552], ["O", 0.8541, 0.3624, 0.6729], ["Mg", 0.5252, 0.6053, 0.6488], ["O", 0.3577, 0.4365, 0.4702], ["Sc", 0.8968, 0.1792, 0.828], ["Mg", 0.9988, 0.671, 0.8549], ["Mg", 0.1996, 0.8461, 0.6357], ["Sc", 0.3859, 0.8647, 0.5273], ["Sc", 0.0567, 0.0882, 0.6494], ["Mg", 0.7014, 0.3894, 0.6872], ["Mg", 0.6479, 0.7761, 0.9123], ["Sc", 0.4483, 0.8944, 0.6354], ["O", 0.0695, 0.3337, 0.7233], ["Mg", 0.9496, 0.7297, 0.7687], ["O", 0.3593, 0.4389, 0.8237], ["Mg", 0.7091, 0.9964, 0.5922], ["O", 0.7395, 0.1555, 0.8493], ["O", 0.8885, 0.5293, 0.526], ["O", 0.6331, 0.7403, 0.7697], ["Mg", 0.8079, 0.6527, 0.6998], ["Mg", 0.0893, 0.2551, 0.5815], ["N", 0.0842, 0.9528, 0.6147], ["Mg", 0.0807, 0.2235, 0.4934], ["Mg", 0.4379, 0.9228, 0.77], ["Mg", 0.4002, 0.6902, 0.9141], ["O", 0.6285, 0.9533, 0.5461], ["O", 0.7624, 0.3008, 0.4904], ["O", 0.5533, 0.0908, 0.9684], ["Mg", 0.7419, 0.5634, 0.8498], ["O", 0.8611, 0.0078, 0.5553], ["O", 0.4737, 0.2416, 0.6208], ["Mg", 0.6314, 0.3655, 0.5115], ["O", 0.2128, 0.925, 0.8214], ["Mg", 0.6487, 0.5495, 0.9229], ["O", 0.0769, 0.1251, 0.8343], ["O", 0.3154, 0.4112, 0.6701], ["O", 0.2633, 0.777, 0.9008], ["O", 0.9737, 0.2776, 0.8864], ["O", 0.5896, 0.9804, 0.6351], ["O", 0.357, 0.5783, 0.5376], ["O", 0.5014, 0.5688, 0.7535], ["O", 0.2664, 0.7572, 0.4994], ["Mg", 0.2994, 0.3842, 0.7745], ["Mg", 0.5109, 0.2758, 0.6929], ["Mg", 0.4515, 0.4525, 0.5361], ["O", 0.7852, 0.8395, 0.8972], ["Mg", 0.9369, 0.8989, 0.5906], ["N", 0.9341, 0.3943, 0.9662], ["Mg", 0.4698, 0.0373, 0.8548], ["Sc", 0.9328, 0.9378, 0.9156], ["O", 0.3674, 0.9743, 0.8899], ["Mg", 0.7405, 0.2412, 0.75], ["O", 0.112, 0.7153, 0.747], ["Mg", 0.2607, 0.5771, 0.6568], ["Sc", 0.5107, 0.7255, 0.7225], ["O", 0.0111, 0.8035, 0.8195], ["Mg", 0.6706, 0.1153, 0.932], ["O", 0.3793, 0.0375, 0.537], ["Mg", 0.7558, 0.9372, 0.5108], ["Sc", 0.2238, 0.9982, 0.5807], ["Mg", 0.2423, 0.0457, 0.494], ["Sc", 0.4665, 0.9739, 0.9373], ["O", 0.6296, 0.4887, 0.8168], ["O", 0.0635, 0.4129, 0.5784], ["O", 0.718, 0.9106, 0.7004], ["Mg", 0.3319, 0.8504, 0.8519], ["O", 0.3172, 0.9714, 0.9638], ["O", 0.3528, 0.5486, 0.8904], ["N", 0.103, 0.6346, 0.9713], ["Sc", 0.226, 0.5263, 0.8513], ["N", 0.9611, 0.2021, 0.6215], ["O", 0.156, 0.9455, 0.5307], ["Mg", 0.8526, 0.8291, 0.8407], ["Mg", 0.5428, 0.0846, 0.5254], ["O", 0.374, 0.7734, 0.7561], ["O", 0.4464, 0.677, 0.8323], ["N", 0.8828, 0.922, 0.4708], ["Mg", 0.1516, 0.1916, 0.7262], ["O", 0.905, 0.9838, 0.8598], ["Sc", 0.6649, 0.3118, 0.8704], ["O", 0.8103, 0.0348, 0.9394], ["O", 0.2178, 0.2474, 0.7751], ["Mg", 0.8561, 0.6902, 0.5301], ["O", 0.5228, 0.2461, 0.5307], ["Mg", 0.85, 0.3349, 0.92], ["O", 0.4083, 0.3124, 0.9579], ["Sc", 0.4223, 0.4809, 0.7102], ["O", 0.2783, 0.5341, 0.7477], ["Mg", 0.6198, 0.6512, 0.516], ["O", 0.8575, 0.6503, 0.8274], ["Mg", 0.2561, 0.2833, 0.9475], ["N", 0.6804, 0.1955, 0.693], ["O", 0.4703, 0.8976, 0.8246], ["O", 0.7252, 0.6625, 0.5669], ["O", 0.6066, 0.4358, 0.5633], ["O", 0.3655, 0.9351, 0.4669], ["Mg", 0.3721, 0.2884, 0.8584], ["O", 0.9104, 0.8505, 0.9721], ["O", 0.4725, 0.8875, 0.695], ["O", 0.9055, 0.7428, 0.6675], ["O", 0.3482, 0.3725, 0.5709], ["O", 0.7139, 0.9008, 0.821], ["Mg", 0.1579, 0.7948, 0.7947], ["O", 0.5729, 0.5107, 0.4922], ["O", 0.7354, 0.7567, 0.4978], ["O", 0.2468, 0.2131, 0.4983], ["O", 0.1466, 0.1799, 0.9706], ["O", 0.2294, 0.1655, 0.5876], ["O", 0.7542, 0.4539, 0.891], ["O", 0.5014, 0.5773, 0.947], ["O", 0.2377, 0.2602, 0.8908], ["O", 0.7126, 0.4182, 0.7464], ["Mg", 0.4504, 0.1758, 0.7729], ["O", 0.978, 0.7915, 0.5489], ["O", 0.3997, 0.1582, 0.8268], ["Mg", 0.2366, 0.9348, 0.9176], ["Mg", 0.63, 0.7978, 0.572], ["O", 0.7737, 0.8516, 0.6111], ["O", 0.4392, 0.3319, 0.7453], ["O", 0.1364, 0.6184, 0.5706], ["O", 0.4635, 0.1244, 0.6863], ["O", 0.5357, 0.7578, 0.6193], ["O", 0.512, 0.3681, 0.8771], ["Mg", 0.0541, 0.5187, 0.532], ["O", 0.1916, 0.1864, 0.6721], ["Sc", 0.2176, 0.0863, 0.7948], ["O", 0.1232, 0.582, 0.4852], ["Mg", 0.9103, 0.3775, 0.6187], ["O", 0.2238, 0.4411, 0.9522], ["Mg", 0.5928, 0.2832, 0.5817], ["O", 0.8763, 0.5434, 0.6132], ["Mg", 0.855, 0.7364, 0.9358], ["Mg", 0.3483, 0.224, 0.5484], ["Mg", 0.4062, 0.6853, 0.5781], ["O", 0.0234, 0.3734, 0.4843], ["O", 0.6088, 0.2245, 0.7839], ["Mg", 0.0416, 0.5486, 0.611], ["O", 0.2139, 0.6533, 0.8164], ["O", 0.1244, 0.4463, 0.8104], ["O", 0.1949, 0.7282, 0.6709], ["O", 0.887, 0.8689, 0.7485], ["Mg", 0.3682, 0.6293, 0.7857], ["O", 0.8171, 0.3428, 0.5722], ["O", 0.0734, 0.5405, 0.8829], ["Mg", 0.723, 0.88, 0.7601], ["N", 0.9127, 0.3348, 0.806], ["O", 0.5065, 0.7545, 0.5369], ["Mg", 0.6521, 0.5758, 0.7673], ["O", 0.7069, 0.2631, 0.921], ["N", 0.0941, 0.5159, 0.6646], ["O", 0.5903, 0.9982, 0.761], ["Sc", 0.1527, 0.7701, 0.546], ["Sc", 0.8913, 0.361, 0.5193], ["O", 0.4036, 0.6423, 0.6889]]}, "structure_after_r2scan": {"lattice_angstrom": [[12.219, 0.0, 0.0], [0.0, 12.219, 0.0], [0.0, 0.0, 34.582]], "sites_fractional": [["In", 0.9662, 0.9914, 0.4324], ["In", 0.2714, 0.2819, 0.4471], ["In", 0.0166, 0.4858, 0.4449], ["In", 0.2613, 0.7922, 0.4422], ["In", 0.4938, 0.9905, 0.4372], ["In", 0.7052, 0.192, 0.4445], ["In", 0.4784, 0.4818, 0.4403], ["In", 0.7849, 0.7776, 0.4433], ["As", 0.1354, 0.3723, 0.396], ["As", 0.3732, 0.1343, 0.4003], ["As", 0.1169, 0.8765, 0.3952], ["As", 0.373, 0.6373, 0.4013], ["As", 0.6179, 0.361, 0.4009], ["As", 0.8584, 0.136, 0.3941], ["As", 0.6271, 0.8654, 0.3977], ["As", 0.8803, 0.6165, 0.4031], ["In", 0.002, 0.2545, 0.3532], ["In", 0.2502, 0.0034, 0.3542], ["In", 0.9953, 0.7396, 0.3539], ["In", 0.2539, 0.5056, 0.354], ["In", 0.4979, 0.2488, 0.3524], ["In", 0.7439, 0.9962, 0.3526], ["In", 0.4999, 0.7491, 0.3529], ["In", 0.7486, 0.4967, 0.3568], ["As", 0.125, 0.125, 0.3092], ["As", 0.375, 0.375, 0.3092], ["As", 0.125, 0.625, 0.3092], ["As", 0.375, 0.875, 0.3092], ["As", 0.625, 0.125, 0.3092], ["As", 0.875, 0.375, 0.3092], ["As", 0.625, 0.625, 0.3092], ["As", 0.875, 0.875, 0.3092], ["In", 0.0, 0.0, 0.265], ["In", 0.25, 0.25, 0.265], ["In", 0.0, 0.5, 0.265], ["In", 0.25, 0.75, 0.265], ["In", 0.5, 0.0, 0.265], ["In", 0.75, 0.25, 0.265], ["In", 0.5, 0.5, 0.265], ["In", 0.75, 0.75, 0.265], ["As", 0.125, 0.375, 0.2208], ["As", 0.375, 0.125, 0.2208], ["As", 0.125, 0.875, 0.2208], ["As", 0.375, 0.625, 0.2208], ["As", 0.625, 0.375, 0.2208], ["As", 0.875, 0.125, 0.2208], ["As", 0.625, 0.875, 0.2208], ["As", 0.875, 0.625, 0.2208], ["In", 0.0, 0.25, 0.1767], ["In", 0.25, 0.0, 0.1767], ["In", 0.0, 0.75, 0.1767], ["In", 0.25, 0.5, 0.1767], ["In", 0.5, 0.25, 0.1767], ["In", 0.75, 0.0, 0.1767], ["In", 0.5, 0.75, 0.1767], ["In", 0.75, 0.5, 0.1767], ["As", 0.125, 0.125, 0.1325], ["As", 0.375, 0.375, 0.1325], ["As", 0.125, 0.625, 0.1325], ["As", 0.375, 0.875, 0.1325], ["As", 0.625, 0.125, 0.1325], ["As", 0.875, 0.375, 0.1325], ["As", 0.625, 0.625, 0.1325], ["As", 0.875, 0.875, 0.1325], ["In", 0.9976, 0.0019, 0.0889], ["In", 0.2502, 0.2529, 0.091], ["In", 0.9995, 0.5006, 0.0909], ["In", 0.2573, 0.75, 0.0862], ["In", 0.504, 0.9929, 0.0854], ["In", 0.7505, 0.2467, 0.0861], ["In", 0.5014, 0.4967, 0.0848], ["In", 0.7425, 0.7549, 0.0879], ["As", 0.1251, 0.3769, 0.0489], ["As", 0.3773, 0.1338, 0.0484], ["As", 0.1284, 0.8856, 0.0454], ["As", 0.381, 0.6257, 0.0381], ["As", 0.6309, 0.369, 0.0368], ["As", 0.8801, 0.122, 0.0405], ["As", 0.6267, 0.8639, 0.0355], ["As", 0.8768, 0.63, 0.0483], ["In", 0.0082, 0.2593, 0.9998], ["In", 0.2236, 0.0472, 0.0056], ["In", 0.0153, 0.7441, 0.0054], ["In", 0.2077, 0.5305, 0.0041], ["In", 0.502, 0.2272, 0.9955], ["In", 0.7889, 0.9656, 0.9968], ["In", 0.5433, 0.6979, 0.9875], ["In", 0.8131, 0.4633, 0.0079], ["Mg", 0.8498, 0.8724, 0.6892], ["Mg", 0.6582, 0.0531, 0.8002], ["Mg", 0.9773, 0.94, 0.5145], ["Mg", 0.8044, 0.6745, 0.6175], ["Mg", 0.0568, 0.4704, 0.941], ["N", 0.8348, 0.5533, 0.7446], ["Mg", 0.8222, 0.173, 0.6705], ["N", 0.5224, 0.4164, 0.6698], ["O", 0.0632, 0.0536, 0.4761], ["O", 0.6142, 0.0635, 0.4751], ["Mg", 0.9225, 0.999, 0.7474], ["O", 0.6188, 0.6522, 0.8751], ["Mg", 0.1274, 0.5465, 0.7749], ["O", 0.0787, 0.9892, 0.9062], ["O", 0.6238, 0.6641, 0.6813], ["Mg", 0.5792, 0.1207, 0.6379], ["O", 0.2873, 0.9763, 0.6444], ["Mg", 0.6313, 0.8115, 0.6535], ["O", 0.9664, 0.2122, 0.5378], ["O", 0.5761, 0.0015, 0.8943], ["Mg", 0.9323, 0.4347, 0.704], ["Mg", 0.1353, 0.3538, 0.6829], ["Mg", 0.7253, 0.9792, 0.8717], ["O", 0.913, 0.0279, 0.6883], ["Mg", 0.0484, 0.3018, 0.7853], ["O", 0.4947, 0.7971, 0.938], ["Mg", 0.9906, 0.394, 0.854], ["O", 0.6677, 0.1418, 0.5914], ["Mg", 0.0295, 0.6589, 0.6914], ["Mg", 0.5565, 0.3442, 0.7777], ["Mg", 0.3803, 0.4517, 0.9397], ["Mg", 0.7413, 0.484, 0.5727], ["Mg", 0.2898, 0.1504, 0.6396], ["Mg", 0.3936, 0.3827, 0.6291], ["Sc", 0.5748, 0.0014, 0.7041], ["Sc", 0.8379, 0.165, 0.5737], ["N", 0.2855, 0.8161, 0.5824], ["Sc", 0.5663, 0.7537, 0.8249], ["Sc", 0.4747, 0.4894, 0.8497], ["Mg", 0.331, 0.9846, 0.7012], ["O", 0.3493, 0.546, 0.6169], ["Sc", 0.0937, 0.1648, 0.8916], ["Mg", 0.1218, 0.6858, 0.9202], ["Mg", 0.048, 0.9479, 0.8458], ["O", 0.9804, 0.7555, 0.9068], ["Mg", 0.2601, 0.5681, 0.4914], ["Mg", 0.2368, 0.4751, 0.5778], ["Mg", 0.8123, 0.4098, 0.7776], ["O", 0.8066, 0.0899, 0.7735], ["O", 0.7001, 0.6694, 0.9545], ["O", 0.0694, 0.0459, 0.7592], ["Mg", 0.2505, 0.6858, 0.7214], ["O", 0.3134, 0.0088, 0.7565], ["O", 0.8262, 0.3414, 0.6747], ["Mg", 0.4993, 0.586, 0.6485], ["O", 0.3339, 0.4285, 0.4671], ["Sc", 0.8774, 0.1457, 0.8246], ["Mg", 0.9853, 0.6678, 0.8583], ["Mg", 0.1747, 0.8258, 0.6349], ["Sc", 0.3691, 0.8471, 0.5279], ["Sc", 0.0308, 0.0698, 0.6483], ["Mg", 0.6752, 0.3701, 0.6887], ["Mg", 0.6368, 0.775, 0.9122], ["Sc", 0.4207, 0.8751, 0.6321], ["O", 0.033, 0.3193, 0.7284], ["Mg", 0.9124, 0.6974, 0.7734], ["O", 0.3435, 0.4157, 0.8241], ["Mg", 0.6877, 0.9781, 0.5897], ["O", 0.7232, 0.1358, 0.8482], ["O", 0.8765, 0.5135, 0.5256], ["O", 0.6167, 0.7212, 0.7694], ["Mg", 0.774, 0.6493, 0.7024], ["Mg", 0.0683, 0.2448, 0.5826], ["N", 0.0608, 0.9332, 0.6132], ["Mg", 0.0594, 0.2054, 0.4923], ["Mg", 0.4141, 0.8959, 0.7737], ["Mg", 0.3951, 0.676, 0.9133], ["O", 0.6054, 0.9325, 0.544], ["O", 0.7392, 0.2809, 0.4929], ["O", 0.5428, 0.0823, 0.9682], ["Mg", 0.7328, 0.555, 0.8501], ["O", 0.8349, 0.998, 0.5545], ["O", 0.4481, 0.2144, 0.6292], ["Mg", 0.6067, 0.3405, 0.514], ["O", 0.1943, 0.9091, 0.8228], ["Mg", 0.6407, 0.5481, 0.9231], ["O", 0.062, 0.1174, 0.8375], ["O", 0.2862, 0.3926, 0.6727], ["O", 0.2544, 0.761, 0.9026], ["O", 0.9877, 0.293, 0.8984], ["O", 0.5632, 0.9615, 0.6326], ["O", 0.3259, 0.5553, 0.5401], ["O", 0.4951, 0.5471, 0.7519], ["O", 0.2499, 0.7401, 0.4995], ["Mg", 0.2851, 0.3593, 0.7744], ["Mg", 0.4855, 0.2491, 0.69], ["Mg", 0.4346, 0.4416, 0.5404], ["O", 0.7769, 0.8324, 0.8983], ["Mg", 0.9119, 0.8836, 0.5884], ["N", 0.9231, 0.39, 0.9704], ["Mg", 0.4516, 0.0191, 0.8541], ["Sc", 0.9215, 0.9285, 0.9163], ["O", 0.3498, 0.9656, 0.8916], ["Mg", 0.7033, 0.1972, 0.745], ["O", 0.0804, 0.6838, 0.7498], ["Mg", 0.2386, 0.5572, 0.6594], ["Sc", 0.4954, 0.7032, 0.7222], ["O", 0.9962, 0.796, 0.8221], ["Mg", 0.6584, 0.1068, 0.9307], ["O", 0.3569, 0.0226, 0.538], ["Mg", 0.7308, 0.9573, 0.5071], ["Sc", 0.2044, 0.9827, 0.5811], ["Mg", 0.2241, 0.0301, 0.4946], ["Sc", 0.4532, 0.964, 0.9377], ["O", 0.6358, 0.4627, 0.8158], ["O", 0.0793, 0.4064, 0.5786], ["O", 0.6925, 0.8828, 0.6993], ["Mg", 0.3088, 0.8417, 0.8546], ["O", 0.3063, 0.9591, 0.9659], ["O", 0.3516, 0.5293, 0.8903], ["N", 0.0918, 0.6224, 0.9727], ["Sc", 0.2169, 0.5118, 0.8529], ["N", 0.9346, 0.187, 0.6213], ["O", 0.1404, 0.9278, 0.5306], ["Mg", 0.8375, 0.8205, 0.8406], ["Mg", 0.5198, 0.0678, 0.5277], ["O", 0.3581, 0.7504, 0.7567], ["O", 0.4488, 0.6402, 0.829], ["N", 0.8588, 0.9123, 0.4706], ["Mg", 0.1118, 0.1716, 0.7281], ["O", 0.8907, 0.9778, 0.8597], ["Sc", 0.669, 0.2965, 0.8667], ["O", 0.7978, 0.026, 0.9401], ["O", 0.195, 0.2286, 0.7737], ["Mg", 0.8355, 0.6739, 0.5283], ["O", 0.4947, 0.2266, 0.5313], ["Mg", 0.8409, 0.3334, 0.923], ["O", 0.4024, 0.3052, 0.9583], ["Sc", 0.4063, 0.4586, 0.7117], ["O", 0.2644, 0.5125, 0.7496], ["Mg", 0.5999, 0.6285, 0.5148], ["O", 0.8453, 0.6504, 0.8307], ["Mg", 0.2502, 0.2728, 0.9473], ["N", 0.6567, 0.1591, 0.689], ["O", 0.4505, 0.8708, 0.8282], ["O", 0.707, 0.6444, 0.5659], ["O", 0.5873, 0.415, 0.5654], ["O", 0.3554, 0.9211, 0.4677], ["Mg", 0.3609, 0.2615, 0.8551], ["O", 0.8999, 0.8451, 0.9739], ["O", 0.4496, 0.8634, 0.6909], ["O", 0.8829, 0.7208, 0.669], ["O", 0.3412, 0.3493, 0.5745], ["O", 0.6962, 0.8878, 0.8216], ["Mg", 0.1356, 0.7775, 0.7956], ["O", 0.5469, 0.4862, 0.495], ["O", 0.7177, 0.7127, 0.4919], ["O", 0.2265, 0.1992, 0.4975], ["O", 0.1399, 0.1726, 0.972], ["O", 0.2044, 0.1503, 0.5882], ["O", 0.7461, 0.4513, 0.8934], ["O", 0.4923, 0.5684, 0.948], ["O", 0.2354, 0.2416, 0.8916], ["O", 0.6884, 0.3598, 0.7457], ["Mg", 0.4273, 0.1422, 0.7648], ["O", 0.957, 0.7845, 0.544], ["O", 0.3701, 0.1287, 0.8222], ["Mg", 0.2215, 0.9218, 0.9206], ["Mg", 0.6084, 0.7773, 0.5705], ["O", 0.7523, 0.833, 0.6102], ["O", 0.4211, 0.3123, 0.7454], ["O", 0.106, 0.6202, 0.5764], ["O", 0.4353, 0.1023, 0.7017], ["O", 0.5097, 0.7387, 0.617], ["O", 0.5105, 0.33, 0.8677], ["Mg", 0.0356, 0.5183, 0.5375], ["O", 0.1538, 0.1714, 0.6735], ["Sc", 0.2033, 0.0688, 0.796], ["O", 0.1028, 0.559, 0.4886], ["Mg", 0.8756, 0.3594, 0.6221], ["O", 0.2151, 0.4311, 0.9533], ["Mg", 0.5506, 0.2667, 0.5839], ["O", 0.8583, 0.5237, 0.6128], ["Mg", 0.8429, 0.7301, 0.9378], ["Mg", 0.3244, 0.2066, 0.5477], ["Mg", 0.3791, 0.6653, 0.5789], ["O", 0.9887, 0.3418, 0.4751], ["O", 0.5807, 0.1852, 0.7824], ["Mg", 0.022, 0.5308, 0.6154], ["O", 0.2059, 0.6381, 0.8175], ["O", 0.1083, 0.43, 0.8145], ["O", 0.1752, 0.7149, 0.6732], ["O", 0.8629, 0.8413, 0.7481], ["Mg", 0.3597, 0.6066, 0.7851], ["O", 0.804, 0.3312, 0.5712], ["O", 0.0695, 0.5415, 0.8856], ["Mg", 0.7009, 0.8589, 0.7592], ["N", 0.8946, 0.3106, 0.8145], ["O", 0.4845, 0.7304, 0.5359], ["Mg", 0.6513, 0.5563, 0.7655], ["O", 0.7046, 0.2518, 0.919], ["N", 0.0634, 0.5027, 0.6706], ["O", 0.5654, 0.9648, 0.7606], ["Sc", 0.133, 0.7582, 0.5464], ["Sc", 0.8738, 0.3475, 0.5168], ["O", 0.3815, 0.6201, 0.6902]]}, "definitions": "The barrier for holes is the channel's valence edge less the insulator's, and that for electrons is the insulator's conduction edge less the channel's. By our own rule, the glass's valence edge passes over one filled level for every 20 anions, which in oxides usually puts it 0.2 to 0.7 eV under the highest, and with nitrogen can put it further. Its conduction edge passes over up to as many empty levels that are spread over fewer than ten atoms.", "run_times": ["r²SCAN and HSE06 on the channel's crystal in our DFT code (8 atoms): 52 s on 16 vCPUs (AMD EPYC).", "melt, quench and vibrations of the glass with PET-MAD, 6 runs (123 atoms): 1,158 to 2,441 s each on 4 vCPUs (AMD EPYC, Intel Xeon).", "r²SCAN relaxation of the glass in our DFT code, 6 runs (123 atoms): 142 to 513 s each on 16 vCPUs (Intel Xeon).", "levels of the glass in our DFT code, once with HSE06 and twice with dielectric-dependent PBE0, 6 runs (123 atoms): 346 to 583 s each on 16 vCPUs (AMD EPYC).", "melt and quench of the insulator on the channel with PET-MAD, 10 runs (294 atoms): 1,305 to 1,691 s each on 16 vCPUs (AMD EPYC).", "r²SCAN relaxation of the stack in our DFT code, 10 runs (294 atoms): 395 to 929 s each on 16 vCPUs (AMD EPYC, Intel Xeon)."]}